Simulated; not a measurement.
{"formula": "NbNiSi", "space_group": "Pnma", "property": "shifts of the vibrations at Γ with pressure", "method": {"name": "harmonic modes at Γ, from force constants by perturbation theory in r²SCAN, in cells with 2% less and more volume, with the shape and atoms relaxed", "program": "The DFT code, with our own scripts for the modes and their slopes", "known_error": "In our only test on a metal, Sb, the slope was nearly twice the measured one, while in 14 insulators without moments, half of 62 measured slopes, all under 10 cm⁻¹ per GPa, were met within 0.4."}, "notes": ["A Grüneisen parameter is −d ln ν/d ln V, and a slope is that times the frequency over the bulk modulus, both at zero pressure and 0 K.", "In our tests, two codes' Grüneisen parameters differed by up to 0.15 for lines above 170 cm⁻¹, and mostly by up to 0.4 for those from 90 to 150, and none under 90 was compared. For a line near 90 cm⁻¹ that pressure softens fast, they were −5.9 and −4.4.", "In our tests on 20 non-magnetic metals in r²SCAN, 1.5 times the k-points along each axis changed the highest line's Grüneisen parameter by 3% or less in 18, and by 10 and 14% in the other two.", "The k-points can move a metal's low modes far: in our tests a denser mesh raised one by half in one metal, and made a large imaginary one real in another."], "caution": "Some of these results are doubtful; see the notes after them.", "structure": {"cell": {"a": 6.215, "b": 3.668, "c": 7.05}, "sites": [["Nb", "4c", 0.0188, 0.25, 0.176], ["Ni", "4c", 0.152, 0.25, 0.567], ["Si", "4c", 0.2809, 0.25, 0.8831]], "relaxed_in": "r²SCAN", "starting_structure": "a calculated one from the Materials Project"}, "values": {"highest_mode_slope_cm-1_per_GPa": 3.3, "highest_mode_gruneisen_parameter": 1.71, "least_gruneisen_parameter_of_modes_from_50_cm-1": 1.4, "modes": [{"frequency_cm-1": 116, "symmetry": "Ag", "allowed_in": "Raman", "gruneisen_parameter": 1.4, "slope_cm-1_per_GPa": 0.8, "kinetic_energy_and_motion": "Ni 53%, Nb 32%, Si 16%"}, {"frequency_cm-1": 136, "symmetry": "B2g", "allowed_in": "Raman", "gruneisen_parameter": 2.5, "slope_cm-1_per_GPa": 1.5, "kinetic_energy_and_motion": "Ni 64%, Nb 29%"}, {"frequency_cm-1": 153, "symmetry": "B1u", "allowed_in": "infrared", "gruneisen_parameter": 1.8, "slope_cm-1_per_GPa": 1.2, "kinetic_energy_and_motion": "Nb 45%, Ni 43%"}, {"frequency_cm-1": 155, "symmetry": "B1g", "allowed_in": "Raman", "gruneisen_parameter": 1.7, "slope_cm-1_per_GPa": 1.2, "kinetic_energy_and_motion": "Nb 66%, Ni 18%, Si 16%"}, {"frequency_cm-1": 157, "symmetry": "B3g", "allowed_in": "Raman", "gruneisen_parameter": 2.4, "slope_cm-1_per_GPa": 1.7, "kinetic_energy_and_motion": "Ni 61%, Nb 32%"}, {"frequency_cm-1": 163, "symmetry": "Ag", "allowed_in": "Raman", "gruneisen_parameter": 1.9, "slope_cm-1_per_GPa": 1.4, "kinetic_energy_and_motion": "Nb 74%, Si 17%"}, {"frequency_cm-1": 164, "symmetry": "Au", "allowed_in": "neither Raman nor infrared", "gruneisen_parameter": 1.9, "slope_cm-1_per_GPa": 1.4, "kinetic_energy_and_motion": "Ni 86%"}, {"frequency_cm-1": 170, "symmetry": "B1g", "allowed_in": "Raman", "gruneisen_parameter": 1.97, "slope_cm-1_per_GPa": 1.5, "kinetic_energy_and_motion": "Ni 71%, Nb 27%"}, {"frequency_cm-1": 176, "symmetry": "B2g", "allowed_in": "Raman", "gruneisen_parameter": 1.77, "slope_cm-1_per_GPa": 1.4, "kinetic_energy_and_motion": "Nb 69%, Ni 22%"}, {"frequency_cm-1": 182, "symmetry": "B3u", "allowed_in": "infrared", "gruneisen_parameter": 1.58, "slope_cm-1_per_GPa": 1.3, "kinetic_energy_and_motion": "Nb 74%, Ni 25%"}, {"frequency_cm-1": 196, "symmetry": "Au", "allowed_in": "neither Raman nor infrared", "gruneisen_parameter": 1.84, "slope_cm-1_per_GPa": 1.6, "kinetic_energy_and_motion": "Nb 98%"}, {"frequency_cm-1": 203, "symmetry": "B3g", "allowed_in": "Raman", "gruneisen_parameter": 1.79, "slope_cm-1_per_GPa": 1.6, "kinetic_energy_and_motion": "Nb 68%, Ni 27%"}, {"frequency_cm-1": 206, "symmetry": "B2g", "allowed_in": "Raman", "gruneisen_parameter": 2.07, "slope_cm-1_per_GPa": 1.9, "kinetic_energy_and_motion": "Nb 70%, Ni 29%"}, {"frequency_cm-1": 214, "symmetry": "B3u", "allowed_in": "infrared", "gruneisen_parameter": 1.78, "slope_cm-1_per_GPa": 1.7, "kinetic_energy_and_motion": "Ni 51%, Nb 42%"}, {"frequency_cm-1": 214, "symmetry": "B2u", "allowed_in": "infrared", "gruneisen_parameter": 2.17, "slope_cm-1_per_GPa": 2.1, "kinetic_energy_and_motion": "Ni 56%, Nb 43%"}, {"frequency_cm-1": 216, "symmetry": "Ag", "allowed_in": "Raman", "gruneisen_parameter": 1.94, "slope_cm-1_per_GPa": 1.9, "kinetic_energy_and_motion": "Ni 81%, Nb 17%"}, {"frequency_cm-1": 221, "symmetry": "B1u", "allowed_in": "infrared", "gruneisen_parameter": 1.98, "slope_cm-1_per_GPa": 2.0, "kinetic_energy_and_motion": "Ni 62%, Nb 36%"}, {"frequency_cm-1": 223, "symmetry": "Ag", "allowed_in": "Raman", "gruneisen_parameter": 1.63, "slope_cm-1_per_GPa": 1.6, "kinetic_energy_and_motion": "Nb 61%, Ni 36%"}, {"frequency_cm-1": 236, "symmetry": "B3u", "allowed_in": "infrared", "gruneisen_parameter": 2.14, "slope_cm-1_per_GPa": 2.3, "kinetic_energy_and_motion": "Ni 76%, Nb 20%"}, {"frequency_cm-1": 245, "symmetry": "B1u", "allowed_in": "infrared", "gruneisen_parameter": 1.86, "slope_cm-1_per_GPa": 2.1, "kinetic_energy_and_motion": "Nb 57%, Ni 38%"}, {"frequency_cm-1": 246, "symmetry": "B2g", "allowed_in": "Raman", "gruneisen_parameter": 1.92, "slope_cm-1_per_GPa": 2.1, "kinetic_energy_and_motion": "Ni 77%, Nb 17%"}, {"frequency_cm-1": 354, "symmetry": "B3u", "allowed_in": "infrared", "gruneisen_parameter": 1.77, "slope_cm-1_per_GPa": 2.8, "kinetic_energy_and_motion": "Si 89%; stretches Ni–Si"}, {"frequency_cm-1": 361, "symmetry": "B1u", "allowed_in": "infrared", "gruneisen_parameter": 1.9, "slope_cm-1_per_GPa": 3.1, "kinetic_energy_and_motion": "Si 75%, Ni 22%; stretches Ni–Si"}, {"frequency_cm-1": 368, "symmetry": "B2g", "allowed_in": "Raman", "gruneisen_parameter": 1.77, "slope_cm-1_per_GPa": 3.0, "kinetic_energy_and_motion": "Si 85%; stretches Ni–Si"}, {"frequency_cm-1": 373, "symmetry": "Ag", "allowed_in": "Raman", "gruneisen_parameter": 1.81, "slope_cm-1_per_GPa": 3.1, "kinetic_energy_and_motion": "Si 81%, Ni 16%; stretches Ni–Si"}, {"frequency_cm-1": 390, "symmetry": "B3u", "allowed_in": "infrared", "gruneisen_parameter": 1.62, "slope_cm-1_per_GPa": 2.9, "kinetic_energy_and_motion": "Si 85%"}, {"frequency_cm-1": 396, "symmetry": "B2g", "allowed_in": "Raman", "gruneisen_parameter": 1.52, "slope_cm-1_per_GPa": 2.7, "kinetic_energy_and_motion": "Si 93%; stretches Ni–Si"}, {"frequency_cm-1": 397, "symmetry": "Ag", "allowed_in": "Raman", "gruneisen_parameter": 1.71, "slope_cm-1_per_GPa": 3.1, "kinetic_energy_and_motion": "Si 82%; stretches Ni–Si"}, {"frequency_cm-1": 405, "symmetry": "B1u", "allowed_in": "infrared", "gruneisen_parameter": 1.47, "slope_cm-1_per_GPa": 2.7, "kinetic_energy_and_motion": "Si 90%"}, {"frequency_cm-1": 409, "symmetry": "B2u", "allowed_in": "infrared", "gruneisen_parameter": 1.69, "slope_cm-1_per_GPa": 3.1, "kinetic_energy_and_motion": "Si 83%; stretches Ni–Si"}, {"frequency_cm-1": 414, "symmetry": "B3g", "allowed_in": "Raman", "gruneisen_parameter": 1.63, "slope_cm-1_per_GPa": 3.0, "kinetic_energy_and_motion": "Si 87%; stretches Ni–Si"}, {"frequency_cm-1": 414, "symmetry": "Au", "allowed_in": "neither Raman nor infrared", "gruneisen_parameter": 1.61, "slope_cm-1_per_GPa": 3.0, "kinetic_energy_and_motion": "Si 88%; stretches Ni–Si"}, {"frequency_cm-1": 424, "symmetry": "B1g", "allowed_in": "Raman", "gruneisen_parameter": 1.71, "slope_cm-1_per_GPa": 3.3, "kinetic_energy_and_motion": "Si 82%; stretches Ni–Si"}], "bulk_modulus_GPa": 221, "percent_change_of_axes_for_1_percent_of_volume": {"a": 0.35, "b": 0.31, "c": 0.34}}, "ground_state": {"method": "r²SCAN", "program": "dft", "energy_above_hull_meV_per_atom": 0, "magnetic_order": "none"}, "notes_on_the_results": {"notes": ["If it's really a metal, free electrons largely hide the infrared lines.", "A separate calculation of its harmonic spectrum, by frozen waves, found no imaginary mode at its own wavevectors."]}, "run_times": {"this_property": ["r²SCAN relaxation in a fixed cell, 6 runs (12 atoms, 540 k-points): from 15 s (3 steps) to 33 s (4 steps) on 16 vCPUs (Intel Xeon), summing to 2.1 min.", "r²SCAN DFPT Γ-point phonons with their ground state, 3 runs (12 atoms, 540 k-points): 14 to 29 min each on 16 vCPUs, summing to 70 min.", "Together these used 19 vCPU-hours."]}}